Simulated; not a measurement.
{"formula": "W2MoSe6", "space_group": "P-6m2", "property": "point defect", "of": {"defect": "Se on Mo's site"}, "method": {"name": "r²SCAN+rVV10 supercell at one k-point, searched from several starting structures in PBEsol, corrected for its size, and set against HSE06's band edges", "program": "VASP 6.6.1, with our DFT code for the band edges and the permittivity, and pydefect 0.10.1 for the correction"}, "notes": ["Charges from +2 to −2 were calculated, in a supercell of 81 atoms whose images lie 9.9 Å apart. There, at one mean-value k-point, away from Γ, VASP relaxed 17 defect structures with PBEsol, and then, with r²SCAN+rVV10, the best at each charge that the defect held. A relaxation stops, often at its first step in the second functional, once it is predicted to gain under 4 meV more in the first or 8 meV in the second, and that gain is counted. One that runs out of steps may have up to 50 meV left. The size correction (after Kumagai and Oba) uses a static permittivity of 5.6 to 14.7 by axis.", "The remaining notes are on the crystal's structure and ground state.", "The gap in r²SCAN+rVV10 is typically 20 to 30% too narrow, by our tests."], "caution": "Some of these results are doubtful; see the notes after them.", "values": {"host_band_gap_eV": 1.53, "stable_charges": [1, 0, -1, -2], "transition_levels": [{"charges": "+1/0", "above_valence_band_eV": 0.15, "below_conduction_band_eV": 1.38}, {"charges": "0/-1", "above_valence_band_eV": 0.7, "below_conduction_band_eV": 0.83}, {"charges": "-1/-2", "above_valence_band_eV": 1.27, "below_conduction_band_eV": 0.26}], "formation_energy_with_fermi_level_at_valence_band_top_eV": {"+1": 2.91, "0": 3.06, "-1": 3.76, "-2": 5.03}, "formation_energy_with_fermi_level_in_mid_gap_eV": 2.99, "growth_for_these_energies": {"favours_the_defect": "most", "chemical_potentials_from_elements_at_0_K_eV": {"Se": 0.0, "Mo": -2.27}, "in_equilibrium_with": ["the phases into which the crystal would decompose, in its place", "elemental Se", "solid W₃MoSe₈ from the Materials Project", "solid WMoSe₄ from the Materials Project"]}, "opposite_growth": {"chemical_potentials_from_elements_at_0_K_eV": {"Se": -0.92, "Mo": -0.42}, "in_equilibrium_with": ["the phases into which the crystal would decompose, in its place", "elemental W", "solid W₃MoSe₈ from the Materials Project", "solid WMoSe₄ from the Materials Project"], "adds_to_formation_energy_eV": 2.76}, "unpaired_electrons": {"+1": 1, "0": 0, "-1": 1, "-2": 0}, "capture_of_a_carrier": {"charge_before": 0, "captures": "electron", "zero_phonon_line_eV": 0.83, "relaxation_energy_eV": 0.03, "mean_phonon_energy_meV": null, "huang_rhys_factor": null, "classical_barrier_to_nonradiative_capture_eV": null, "emission_peak_if_radiative_eV": 0.8, "emission_width_at_300_K_eV": 0.1}}, "structure": {"cell": {"a": 3.301, "c": 20.302}, "sites": [["W", "2g", 0, 0, 0.3232], ["Mo", "1c", "1/3", "2/3", 0], ["Se", "2g", 0, 0, 0.0817], ["Se", "2h", "1/3", "2/3", 0.2412], ["Se", "2h", "1/3", "2/3", 0.4052]], "relaxed_in": "r²SCAN+rVV10", "starting_structure": "a calculated one from the Alexandria database"}, "ground_state": {"method": "r²SCAN+rVV10", "program": "our DFT code", "energy_above_hull_meV_per_atom": 11, "magnetic_order": "none"}, "notes_on_the_results": {"notes": ["Aligned by the mean electrostatic potential, HSE06's valence-band top lies 0.20 eV below r²SCAN+rVV10's, and its conduction-band bottom 0.21 eV above r²SCAN+rVV10's, whose gap is 1.13 eV with the supercell's settings. These values leave out spin–orbit coupling, which narrows the ground state's gap by 0.08 eV. Unless it is said below, a deep level stays put while those edges move, so its depth changes by that edge's shift.", "At a charge of +1, with one unpaired electron and 49% of the atoms' spin on two Se, it has 4 Se at 2.52 Å and 2 Mo at 2.71 Å, where Mo had 6 Se at 2.53 Å (of which 2 Se are now 3.14 Å away), and lies 0.8 Å off the site. At a charge of 0, it has 4 Se at 2.52 Å and 2 Mo at 2.74 Å, where Mo had 6 Se at 2.53 Å (of which 2 Se are now 3.15 Å away), and lies 0.7 Å off the site. At a charge of −1, with one unpaired electron and 73% of the atoms' spin on two Mo, it has 4 Se at 2.52 Å and 2 Mo at 2.75 Å, where Mo had 6 Se at 2.53 Å (of which 2 Se are now 3.16 Å away), and lies 0.7 Å off the site. At a charge of −2, it has 4 Se at 2.52 Å and 2 Mo at 2.72 to 2.79 Å, where Mo had 6 Se at 2.53 Å (of which 2 Se are now 3.15 Å away), and lies 0.7 Å off the site.", "These energies put the crystal 9 meV per atom above its competing phases of other formulas, which is within the functional's error, so it is taken as level with them, which narrows the chemical potentials' range or fixes them.", "At a charge of 0 the defect can capture an electron from the conduction-band bottom, which frees 0.83 eV. The atoms then move, by 0.8 amu^½ Å in mass-weighted distance, and give 0.03 eV to phonons, so the emission peaks at 0.80 eV. They relax too little within the cell for the phonons' energy to be told from noise, but by a classical estimate the band is 0.10 eV wide at half its height at 300 K. As it came, that energy is 23 meV, for a Huang–Rhys factor of 1.4, which is only for information. The two states' parabolas cross 5.1 eV up, which is the classical barrier to capture without light. Any error in HSE06's gap passes into these energies. With so little relaxation the barrier can't be told from noise either. In our tests in GaN, this method's emission peaks were 0.15 to 0.9 eV too low.", "That near the conduction-band bottom, and at so high a charge, (−1/−2) may not lie in the gap at all, given the error of the correction for the cell's size.", "The level (+1/0) lies inside r²SCAN's own valence band, and would leave the gap if it moved with that edge to HSE06's. Only the nearest neighbours are listed, so longer bonds may be left out.", "The remaining notes are on the crystal's structure and ground state.", "The crystal lies 11 meV per atom above another structure of this formula, one from our own calculations in space group Cmcm."], "on_the_method": {"known_error": "This sort of defect wasn't checked systematically, but donors' levels deeper than 0.1 eV were 0.4 eV from measured ones on average, and anion vacancies' 0.6 eV; formation energies were 0.5 eV off for Schottky and Frenkel pairs, nearly all in halides, and a like calculation of neutral oxygen vacancies was 0.8 eV off."}}, "run_times": {"this_property": ["Our DFT code, r²SCAN single point, 2 runs (9 atoms): 13 s (98 k-points) and 17 s (242 k-points) on 4 vCPUs (AMD EPYC).", "Our DFT code, r²SCAN single point with band energies, 2 runs (9 atoms, 98 k-points): 18 s (bands at 23 k-points) and 23 s (bands at 47 k-points) on 4 vCPUs (AMD EPYC).", "Our DFT code, HSE06 single point with band energies (9 atoms, 128 k-points, bands at 3 k-points): 95 s on 16 vCPUs (Intel Xeon).", "Our DFT code, r²SCAN single point with band energies (9 atoms, 162 k-points, bands at 4 k-points): 18 s on 4 vCPUs (Intel Xeon).", "Our DFT code, r²SCAN DFPT Γ-point phonons, permittivity and Born charges with their ground state (9 atoms, 200 k-points, further k-points of its own for the field's response): 99 s on 16 vCPUs (Intel Xeon).", "pydefect, finite-size charge corrections, 18 runs: 2 to 4 s each on 4 vCPUs (Intel Xeon), summing to 42 s.", "Its runs, timed or not, include those on the perfect crystal, and any on an element, but not those behind its hull of competing phases."]}}